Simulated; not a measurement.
{"material": "amorphous As₄₂Se₅₈", "family": "selector and phase-change alloys", "design": {"base": "Se", "second": "As", "second_percent": 42, "third": null, "third_percent": 0, "fourth": null, "fourth_percent": 0}, "nominal_atomic_percent": {"As": 42.0, "Se": 58.0}, "method": "One cell of this glass, which learned potentials quenched from the melt and DFT then relaxed. One cell's values scatter about the glass's. The melts were cooled under a load, which was chosen to bring six trial glasses near their measured densities. So fast a quench leaves more disorder than a real glass has, and the composition may really crystallise or unmix. VASP then calculated the cells in r²SCAN+rVV10 at one k-point, without spin. A cell counts as relaxed if no force is over 0.15 eV/Å. A learned potential proposes how the ions follow a strain or a field, and directions in which it slides are pinned. That can leave one cell's modulus a fifth too high. The moduli are Voigt's averages, an upper bound. Neighbours are counted within 0.4 Å of the sum of their covalent radii but not across four-membered rings, and their means are over the atoms. The mean bond length averages each kind of bond's median. The formation energy is from the elements' crystals and molecules, whose runs had their own cutoff and k-meshes, with no correction. The electrons' responses are plain r²SCAN's. The spectrum is of independent electrons on a finer mesh, with the empty bands raised by HSE06's shift. Tauc's line is fitted where α is 100,000 to 400,000 per cm. The index is at 1550 nm, from that spectrum alone. The index leaves out the defects' absorption, below the Tauc gap or under 0.25 eV in r²SCAN. A nearly gapless cell's index can be a fifth from the others'.", "check_against_measurements": {"summary": "Against measurements on chalcogenide films and glasses, this method's mean error, and its root-mean-square error in a change, were: density 3% low and 4% (32 cases, and 1 with no value); Young's modulus 14% low and 20% (32 cases); index 7% high and 11% (18 cases); dielectric constant κ 4% high and 24% (8 cases, and 2 with no value); Tauc gap 22% low and 29% (27 cases). Over amorphous materials of all sorts, they were 1% high and 2% for 50 bond lengths, and 1% high and 13% for 53 coordination numbers. Between like materials the Tauc gap did no better than predicting no change. There were too few cases to judge dielectric constant κ. No formation energy or thermal conductivity was compared.", "properties": {"density": {"bar": "met", "least_change_taken_as_resolved": "10%"}, "Young's modulus": {"bar": "missed, with an error in a change of 20%, against a bar of 13% and 44% for predicting no change", "least_change_taken_as_resolved": "22%"}, "refractive index": {"bar": "missed, with an error in a change of 11%, against a bar of 3.5% and 22% for predicting no change", "least_change_taken_as_resolved": "13%"}, "mean bond length": {"bar": "missed, with an error in a change of 2.7% among films, against a bar of 2% and 22% for predicting no change", "least_change_taken_as_resolved": "4%"}, "mean coordination number": {"bar": "missed, with an error in a change of 13% (15% among films), against a bar of 10% and 69% for predicting no change", "least_change_taken_as_resolved": "17%"}}, "failed": {"Tauc gap, between like materials": "an error in a change of 29%, against a bar of 9% and 24% for predicting no change"}}, "atoms_in_the_cell": {"As": 42, "Se": 58}, "density_g_per_cm3": 4.522, "youngs_modulus_gpa": 12.333, "mean_coordination": 2.42, "mean_bond_length_angstrom": 2.433, "formation_energy_ev_per_atom": -0.043, "bulk_modulus_gpa": 13.141, "shear_modulus_gpa": 4.59, "failures": [], "structure_from_the_learned_potential": {"cubic_cell_side_angstrom": 14.208, "positions_angstrom": {"As": [[6.201, 12.45, 12.229], [0.901, 8.451, 11.198], [4.198, 0.562, 9.215], [13.308, 10.456, 13.654], [2.743, 3.488, 10.597], [6.361, 13.056, 1.499], [2.185, 10.951, 2.542], [7.76, 6.056, 13.348], [5.517, 14.011, 5.053], [0.988, 1.048, 12.772], [12.659, 6.186, 2.13], [4.09, 5.508, 13.172], [10.96, 7.894, 13.903], [7.556, 4.168, 3.176], [2.386, 11.553, 11.105], [2.016, 2.494, 7.114], [7.745, 9.714, 9.904], [11.671, 8.968, 3.707], [13.181, 9.175, 7.065], [4.233, 8.43, 7.033], [10.343, 3.309, 8.712], [10.406, 11.763, 4.922], [2.234, 13.964, 4.63], [2.129, 0.157, 2.155], [8.716, 0.377, 3.316], [11.409, 4.98, 12.856], [8.545, 2.814, 12.681], [4.358, 6.373, 3.483], [1.924, 6.084, 6.885], [0.476, 1.934, 2.839], [8.385, 11.676, 13.198], [3.921, 2.059, 0.149], [7.853, 8.416, 6.911], [0.001, 12.408, 10.801], [11.776, 11.997, 8.993], [7.459, 4.688, 6.518], [11.153, 2.952, 2.264], [2.214, 7.7, 1.183], [10.129, 14.183, 11.526], [11.421, 6.77, 9.685], [11.602, 0.242, 6.656], [4.984, 12.336, 6.928]], "Se": [[8.403, 4.806, 11.317], [6.0, 1.213, 1.069], [13.6, 7.388, 8.744], [10.978, 2.596, 12.993], [1.842, 9.858, 9.456], [6.069, 3.457, 4.944], [5.777, 7.151, 12.615], [0.619, 9.122, 2.427], [2.904, 13.211, 7.896], [10.348, 12.915, 2.809], [2.382, 8.082, 5.486], [11.034, 9.964, 7.813], [4.193, 6.103, 7.667], [1.92, 11.585, 4.909], [8.753, 5.638, 4.709], [12.659, 5.029, 10.81], [12.432, 4.379, 3.695], [5.028, 11.704, 0.035], [5.083, 12.303, 3.396], [3.157, 5.817, 10.962], [4.282, 8.416, 2.163], [6.825, 7.637, 9.019], [10.303, 6.601, 1.666], [9.419, 13.764, 13.836], [10.503, 5.533, 7.788], [13.402, 5.188, 0.056], [12.885, 9.411, 11.496], [10.056, 13.626, 8.352], [6.237, 13.616, 8.57], [9.393, 9.66, 4.244], [5.684, 10.433, 10.984], [6.047, 5.555, 1.93], [0.695, 12.566, 1.582], [13.379, 12.968, 7.471], [12.68, 11.019, 4.487], [1.258, 3.421, 12.504], [9.432, 11.878, 11.023], [2.017, 4.161, 5.367], [12.827, 1.339, 1.488], [12.296, 7.52, 5.567], [5.227, 3.414, 12.771], [2.144, 9.91, 12.843], [7.906, 13.699, 5.414], [1.073, 3.874, 8.893], [7.758, 10.722, 7.688], [5.984, 8.465, 5.358], [2.239, 5.64, 2.423], [11.088, 10.182, 0.456], [14.207, 0.654, 4.849], [8.784, 8.2, 12.94], [13.003, 12.719, 12.857], [12.275, 2.399, 7.487], [3.314, 0.356, 12.773], [8.506, 2.635, 7.303], [0.478, 0.547, 10.463], [8.209, 1.299, 10.841], [4.384, 2.451, 7.679], [10.129, 2.097, 4.284]]}}, "structure_relaxed_by_dft": {"cubic_cell_side_angstrom": 14.157, "positions_angstrom": {"As": [[6.145, 12.423, 12.174], [0.856, 8.416, 11.059], [4.253, 0.589, 9.157], [13.421, 10.461, 13.639], [2.831, 3.594, 10.5], [6.243, 12.975, 1.516], [1.842, 10.802, 2.523], [7.814, 6.043, 13.307], [5.411, 13.942, 4.985], [1.001, 1.142, 12.666], [12.697, 6.018, 2.247], [4.087, 5.632, 13.137], [11.069, 7.868, 13.953], [7.622, 4.274, 3.171], [2.412, 11.483, 10.959], [2.032, 2.485, 7.078], [7.679, 9.687, 9.856], [11.572, 8.866, 3.703], [13.116, 9.186, 7.02], [4.215, 8.475, 6.969], [10.441, 3.213, 8.691], [10.222, 11.648, 4.927], [2.313, 13.788, 4.413], [1.811, 14.042, 1.935], [8.588, 0.31, 3.277], [11.449, 4.955, 12.922], [8.557, 2.838, 12.609], [4.323, 6.451, 3.524], [1.923, 6.041, 6.814], [0.394, 1.838, 2.751], [8.324, 11.638, 13.125], [3.889, 2.097, 0.157], [7.818, 8.443, 6.765], [0.016, 12.379, 10.705], [11.765, 12.09, 8.955], [7.46, 4.616, 6.568], [11.023, 2.856, 2.325], [2.12, 7.583, 1.142], [10.114, 14.115, 11.52], [11.436, 6.761, 9.73], [11.705, 0.263, 6.493], [4.931, 12.296, 6.897]], "Se": [[8.404, 4.831, 11.25], [5.915, 1.224, 1.14], [13.575, 7.327, 8.685], [10.999, 2.583, 12.92], [1.755, 9.84, 9.294], [6.136, 3.433, 4.887], [5.849, 7.258, 12.716], [0.46, 8.862, 2.526], [2.87, 13.241, 7.843], [10.199, 12.754, 2.777], [2.321, 8.094, 5.468], [11.026, 9.961, 7.917], [4.223, 6.13, 7.527], [1.887, 11.472, 4.91], [8.817, 5.608, 4.818], [12.705, 5.054, 10.863], [12.385, 4.197, 3.777], [4.961, 11.638, 0.012], [4.89, 12.219, 3.357], [3.351, 5.914, 10.85], [4.153, 8.437, 2.101], [6.791, 7.64, 8.918], [10.372, 6.553, 1.782], [9.35, 13.718, 13.807], [10.482, 5.488, 7.877], [13.418, 4.958, 0.181], [12.83, 9.428, 11.504], [10.076, 13.71, 8.167], [6.247, 13.532, 8.52], [9.248, 9.554, 4.168], [5.617, 10.432, 10.888], [6.171, 5.842, 2.057], [0.111, 12.363, 1.961], [13.449, 12.921, 7.432], [12.539, 10.901, 4.602], [1.305, 3.518, 12.387], [9.371, 11.859, 10.936], [1.978, 4.104, 5.293], [12.627, 1.17, 1.548], [12.174, 7.461, 5.611], [5.251, 3.525, 12.865], [2.18, 9.852, 12.709], [7.794, 13.557, 5.361], [1.101, 3.911, 8.864], [7.759, 10.721, 7.644], [5.93, 8.58, 5.238], [2.281, 5.532, 2.347], [11.155, 10.175, 0.491], [0.186, 0.751, 4.91], [8.892, 8.172, 13.006], [13.175, 12.752, 12.869], [12.318, 2.469, 7.25], [3.336, 0.453, 12.639], [8.524, 2.571, 7.357], [0.441, 0.585, 10.373], [8.234, 1.314, 10.768], [4.418, 2.499, 7.621], [9.983, 1.986, 4.333]]}}, "run_times": ["melt and quench on a learned NEP in LAMMPS, and an anneal on PET-MAD-S 1.6, 6 runs (100 atoms): 888 to 1,124 s each on 4 vCPUs (AMD EPYC).", "r²SCAN+rVV10 relaxation in VASP, 6 runs (100 atoms): 421 to 1,411 s each on 16 vCPUs (AMD EPYC, Intel Xeon).", "r²SCAN response to a field in VASP, 3 runs (100 atoms): 1,342 to 3,246 s each on 16 vCPUs (AMD EPYC).", "r²SCAN+rVV10 force constants in VASP, 3 runs (100 atoms): 529 to 800 s each on 16 vCPUs (AMD EPYC).", "r²SCAN+rVV10 elastic constants in VASP, 6 runs (100 atoms): 658 to 984 s each on 16 vCPUs (AMD EPYC, Intel Xeon).", "HSE06 levels in VASP, 4 runs (100 atoms): 150 to 220 s each on 16 vCPUs (AMD EPYC).", "r²SCAN optical spectrum in VASP, 4 runs (100 atoms): 362 to 926 s each on 16 vCPUs (AMD EPYC, Intel Xeon).", "r²SCAN response to a field in VASP, with no result: 5,145 s on 16 vCPUs (AMD EPYC)."]}